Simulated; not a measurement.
{"formula": "Pd5Cu4Au", "space_group": "P4/mmm", "property": "plasma frequency and Fermi velocity", "method": {"name": "r²SCAN", "program": "The DFT code and BoltzTraP2 26.3.1", "known_error": "In our tests on 28 metals, its plasma frequencies missed the measured ones by 13% in the median and were mostly too high, most of all in the magnets Fe and FeSn, at 1.7 and 2.6 times the measured."}, "notes": ["BoltzTraP2 interpolated the bands from 952 irreducible k-points. The sums over the Fermi surface are at 300 K, without spin–orbit coupling. The plasma frequency is Drude's, unscreened. All electrons are taken to have one mean free path λ, which isn't calculated. Correlations that make electrons heavier are left out."], "values": {"plasma_frequency_eV": 5.44, "rms_fermi_velocity_1e5_m_per_s": 5.04, "resistivity_times_mean_free_path_1e-16_ohm_m2": 10.6, "lowest_plasma_frequency_eV": 4.95, "highest_plasma_frequency_eV": 5.67, "resistivity_times_mean_free_path_along_best_axis_1e-16_ohm_m2": 9.94, "resistivity_times_mean_free_path_along_worst_axis_1e-16_ohm_m2": 12.2}, "structure": {"cell": {"a": 2.972, "c": 15.659}, "sites": [["Pd", "1a", 0, 0, 0], ["Pd", "2g", 0, 0, 0.1909], ["Pd", "2g", 0, 0, 0.3815], ["Cu", "2h", 0.5, 0.5, 0.0955], ["Cu", "2h", 0.5, 0.5, 0.2865], ["Au", "1d", 0.5, 0.5, 0.5]], "relaxed_in": "r²SCAN", "starting_structure": "a calculated one from the Alexandria database"}, "ground_state": {"method": "r²SCAN", "program": "dft", "energy_above_hull_meV_per_atom": 5, "magnetic_order": "none"}, "notes_on_the_results": {"notes": ["The plasma frequency is 5.67 eV in the ab plane and 4.95 along c, with a root mean square of 5.44. On their own k-mesh, these sums have 0.62 states per eV and atom at the Fermi level.", "The resistivity times λ is 9.94 × 10⁻¹⁶ Ω m² in the ab plane and 12.2 along c, with a harmonic mean of 10.6."]}, "run_times": {"this_property": ["r²SCAN single point with band energies (10 atoms, 507 k-points, bands at 63 k-points): 23 s on 4 vCPUs (AMD EPYC).", "r²SCAN single point with band energies, 7 runs (10 atoms, 507 k-points): from 11 s (bands at 156 k-points) to 22 s (bands at 320 k-points) on 16 vCPUs (AMD EPYC), summing to 2.1 min.", "BoltzTraP2, band interpolation and Boltzmann transport, 4 runs (10 atoms, 15 bands): from 9 s (366 irreducible k-points) to 16 s (952 irreducible k-points) on 4 vCPUs (AMD EPYC), summing to 49 s.", "Together these used 38 vCPU-minutes."]}}